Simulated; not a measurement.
{"formula": "Ti4In3Al", "space_group": "P4/mmm", "property": "surface energy and work function", "of": {"face": "(0 0 1)", "terminations": ["In, with Ti at 2.21 Å, In at 4.40 Å, Ti at 6.60 Å and In at 8.81 Å beneath it as cut", "Ti, with Al at 1.90 Å beneath it as cut"]}, "method": {"name": "r²SCAN on a slab", "program": "dft"}, "notes": ["The cut breaks 46.4 Ti–In (3.04 Å) bonds per nm², for the two new faces together.", "The slab's two sides differ, so its energy and stress are their means, and any pair of numbers is in the order of the terminations.", "The slab is bare and stoichiometric. A learned potential (PET-OMat) chose its cut and starting positions, from which r²SCAN relaxed it, with its middle held.", "The remaining notes are on the crystal's structure and ground state.", "r²SCAN can give a metal moments that are too large, or that the real one lacks, and can choose the wrong order."], "caution": "Some of these results are doubtful; see the notes after them.", "values": {"mean_surface_energy_J_per_m2": null, "work_function_eV": null}, "structure": {"cell": {"a": 2.936, "c": 17.036}, "sites": [["Ti", "2g", 0, 0, 0.1289], ["Ti", "2g", 0, 0, 0.3885], ["In", "1c", 0.5, 0.5, 0], ["In", "2h", 0.5, 0.5, 0.2584], ["Al", "1d", 0.5, 0.5, 0.5]], "relaxed_in": "r²SCAN", "starting_structure": "a calculated one from the Alexandria database", "slab": {"atoms": 16, "thickness_A": 17.0, "surface_cell": {"a": 2.95, "b": 5.85, "gamma": 90.0}}}, "ground_state": {"method": "r²SCAN", "program": "dft", "energy_above_hull_meV_per_atom": 5, "magnetic_order": "antiferromagnetic"}, "notes_on_the_results": {"notes": ["The slab, or the cell that it's set against, may not have kept the crystal's state of spins and orbitals. So its figures are unreliable, and none is given as a value.", "The remaining notes are on the crystal's structure and ground state.", "In its magnetic order, a distortion strains the crystal by up to 0.4%, which is averaged out in the structure that is given."], "on_the_method": {"known_error": "None applies, since it gives no value."}}, "run_times": {"this_property": ["The learned potential PET-OMat, first guess at the structure, which DFT may not use (16 atoms): 10 s on 4 vCPUs (Intel Xeon).", "The learned potential PET-OMat, screening and relaxations of candidate slabs, 4 runs: from 35 s (at most 96 atoms, 1 face) to 2.3 min (at most 96 atoms, 12 faces) on 16 vCPUs (AMD EPYC), summing to 4.8 min.", "r²SCAN relaxation in a fixed cell, 6 runs (spin-polarised, cell with vacuum): from 55 s (16 atoms, 91 k-points, 5 steps) to 14 min (32 atoms, 39 k-points, 6 steps) on 16 vCPUs, summing to 43 min.", "r²SCAN single point, 9 runs (spin-polarised): from 36 s (16 atoms, 760 k-points) to 4.5 min (48 atoms, 57 k-points, cell with vacuum) on 16 vCPUs, summing to 21 min.", "Together these used 19 vCPU-hours.", "These runs were for 6 cuts of its faces together."]}}